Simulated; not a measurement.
{"formula": "La3NSe3", "space_group": "P2_1/c", "property": "electric field gradients and quadrupole couplings", "method": {"name": "r²SCAN+rVV10", "program": "dft", "known_error": "In our tests on 74 crystals, 83 quadrupole couplings of various elements lay typically 10% from the measured ones, and within 25% four times in five, though small ones can be far off."}, "notes": ["The gradients are for atoms at rest. Vzz is the tensor's principal value of largest size. A coupling is the size of eQVzz/h, for the isotope's tabulated quadrupole moment Q (Stone, IAEA, INDC(NDS)-0833, 2021). A site's number counts its element's sites in the structure's order.", "The remaining notes are on the crystal's structure and ground state.", "The gap in r²SCAN+rVV10 is typically 20 to 30% too narrow, by our tests."], "caution": "Some of these results are doubtful; see the notes after them.", "values": {"sites": {"La1": {"Vzz_1e21_V_per_m2": -20.8, "asymmetry": 0.45, "isotope": "139La", "quadrupole_coupling_size_MHz": 103, "highest_NQR_line_MHz": 21.7}, "La2": {"Vzz_1e21_V_per_m2": -17.5, "asymmetry": 0.86, "isotope": "139La", "quadrupole_coupling_size_MHz": 87.2, "highest_NQR_line_MHz": 17.2}, "La3": {"Vzz_1e21_V_per_m2": -18.1, "asymmetry": 0.36, "isotope": "139La", "quadrupole_coupling_size_MHz": 90.2, "highest_NQR_line_MHz": 19.1}, "N": {"Vzz_1e21_V_per_m2": 0.47, "asymmetry": 0.95, "Vzz_axis": "towards a neighbouring La", "isotope": "14N", "quadrupole_coupling_size_MHz": 0.233, "highest_NQR_line_MHz": 0.23}, "Se1": {"Vzz_1e21_V_per_m2": 4.79, "asymmetry": 0.53}, "Se2": {"Vzz_1e21_V_per_m2": -4.05, "asymmetry": 0.18}, "Se3": {"Vzz_1e21_V_per_m2": 3.75, "asymmetry": 0.54}}}, "structure": {"cell": {"a": 7.591, "b": 13.083, "c": 9.233, "beta": 126.14}, "sites": [["La", "4e", 0.1849, 0.0726, 0.2509], ["La", "4e", 0.1976, 0.0816, 0.6726], ["La", "4e", 0.269, 0.7128, 0.2726], ["N", "4e", 0.0302, 0.571, 0.1503], ["Se", "4e", 0.2207, 0.2105, 0.9718], ["Se", "4e", 0.2972, 0.5985, 0.5821], ["Se", "4e", 0.332, 0.6089, 0.0131]], "relaxed_in": "r²SCAN+rVV10", "starting_structure": "a calculated one from the Alexandria database"}, "ground_state": {"method": "r²SCAN+rVV10", "program": "dft", "energy_above_hull_meV_per_atom": 23, "magnetic_order": "none"}, "notes_on_the_results": {"notes": ["By Löwdin's projections, N's p orbital along the axis of Vzz holds 1.36 electrons, and the two across it 1.36 each on average. These counts move charge from anions to cations, so they compare only between sites with like neighbours, and to about 0.03 electron. In our tests an imbalance of under 0.2 electron followed the gradient poorly.", "Where the asymmetry is near 1, Vzz's sign and axis say little.", "The remaining notes are on the crystal's structure and ground state.", "The crystal lies 23 meV per atom above another structure of this formula, one built by analogy with a form of Pr₃NSe₃, in space group Pnma."]}, "run_times": {"this_property": ["r²SCAN+rVV10 single point with electric field gradients (28 atoms, 63 k-points): 36 s on 16 vCPUs (Intel Xeon).", "r²SCAN+rVV10 single point (28 atoms, 63 k-points): 63 s on 16 vCPUs (Intel Xeon).", "Together these used 26 vCPU-minutes."]}}